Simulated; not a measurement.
{"formula": "V10Fe", "space_group": "C2/m", "property": "plasma frequency and Fermi velocity", "method": {"name": "r²SCAN", "program": "The DFT code and BoltzTraP2 26.3.1", "known_error": "In our tests on 28 metals, its plasma frequencies missed the measured ones by 13% in the median and were mostly too high, most of all in the magnets Fe and FeSn, at 1.7 and 2.6 times the measured."}, "notes": ["BoltzTraP2 interpolated the bands from 9016 irreducible k-points. The sums over the Fermi surface are at 300 K, without spin–orbit coupling. The plasma frequency is Drude's, unscreened. All electrons are taken to have one mean free path λ, which isn't calculated. Correlations that make electrons heavier are left out.", "These are the figures of the magnetic order that is given, and can change much with that order.", "The remaining notes are on the crystal's structure and ground state.", "r²SCAN puts the magnetic metals Cr, Fe and Co too low in energy beside many of their compounds, so one that has been made can seem unstable, most of all where that element is among its competing phases.", "r²SCAN can give a metal moments that are too large, or that the real one lacks, and can choose the wrong order."], "values": {"plasma_frequency_eV": 4.26, "rms_fermi_velocity_1e5_m_per_s": 2.85, "resistivity_times_mean_free_path_1e-16_ohm_m2": 8.73, "lowest_plasma_frequency_eV": 4.01, "highest_plasma_frequency_eV": 4.49, "resistivity_times_mean_free_path_along_best_axis_1e-16_ohm_m2": 7.77, "resistivity_times_mean_free_path_along_worst_axis_1e-16_ohm_m2": 9.78, "spin_polarisation_of_current_percent": 26}, "structure": {"cell": {"a": 12.139, "b": 4.232, "c": 6.399, "beta": 119.4}, "sites": [["V", "4i", 0.0898, 0, 0.4466], ["V", "4i", 0.1821, 0, 0.9106], ["V", "4i", 0.2764, 0, 0.3684], ["V", "4i", 0.3662, 0, 0.8222], ["V", "4i", 0.4528, 0, 0.275], ["Fe", "2a", 0, 0, 0]], "relaxed_in": "r²SCAN", "starting_structure": "a guess, made by putting other elements into another crystal's structure, and relaxing or resizing it with learned potentials"}, "ground_state": {"method": "r²SCAN", "program": "dft", "energy_above_hull_meV_per_atom": 5, "magnetic_order": "ferrimagnetic"}, "notes_on_the_results": {"notes": ["The plasma frequency is 4.49 eV along b, 4.28 at 6° from the normal to the ab plane and 4.01 at 6° from a, with a root mean square of 4.26.", "The resistivity times λ is 7.77 × 10⁻¹⁶ Ω m² along b, 8.86 normal to the ab plane and 9.78 along a, with a harmonic mean of 8.73.", "The mean plasma frequency is 3.38 eV for the majority spin and 2.60 eV for the minority spin, which add in squares. In these sums the two spins have 0.57 and 0.54 states per eV and atom, with root-mean-square velocities of 3.15 and 2.49 × 10⁵ m/s. With one relaxation time, the current's spin polarisation is 26%, in favour of the majority spin."]}, "run_times": {"this_property": ["r²SCAN single point with band energies, 29 runs (11 atoms, 640 k-points, spin-polarised): from 27 s (bands at 607 k-points) to 62 s (bands at 601 k-points) on 16 vCPUs (AMD EPYC), summing to 22 min.", "BoltzTraP2, band interpolation and Boltzmann transport, 4 runs (11 atoms): from 7 s (21 bands, 164 irreducible k-points) to 56 s (23 bands, 3,162 irreducible k-points) on 4 vCPUs (Intel Xeon), summing to 83 s.", "BoltzTraP2, band interpolation and Boltzmann transport (11 atoms, 23 bands, 9,016 irreducible k-points): 3.2 min on 32 vCPUs (AMD EPYC).", "Together these used 7.6 vCPU-hours."]}}